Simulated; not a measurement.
{"formula": "RuV5Te12", "space_group": "C2/m", "property": "band gap", "method": {"name": "HSE06, without phonons or spin–orbit coupling", "program": "dft", "known_error": "In our tests HSE06 left no gap in two magnets that are measured to have one of about 1 eV or more."}, "notes": ["The calculation keeps the crystal's symmetry, so it could miss a gap that needs orbitals or charges to order, or atoms to pair.", "The remaining notes are on the crystal's structure and ground state.", "r²SCAN+rVV10 can give a metal moments that are too large, or that the real one lacks, and can choose the wrong order."], "caution": "Some of these results are doubtful; see the notes after them.", "values": {"band_gap_eV": 0.0}, "structure": {"cell": {"a": 6.434, "b": 11.018, "c": 13.298, "beta": 98.7}, "sites": [["Ru", "2a", 0, 0, 0], ["V", "2d", 0, 0.5, 0.5], ["V", "4g", 0, 0.2986, 0], ["V", "4h", 0, 0.1856, 0.5], ["Te", "4i", 0.1173, 0, 0.3817], ["Te", "4i", 0.3144, 0, 0.8948], ["Te", "8j", 0.1312, 0.3374, 0.3689], ["Te", "8j", 0.2172, 0.1579, 0.1319]], "relaxed_in": "r²SCAN+rVV10", "starting_structure": "a calculated one from the Alexandria database"}, "ground_state": {"method": "r²SCAN+rVV10", "program": "dft", "energy_above_hull_meV_per_atom": 129, "band_gap_eV": 0.0, "band_gap_with_spin_orbit_eV": 0.0, "magnetic_order": "ferromagnetic", "kind_of_order_is_decided_in_this_method": false}, "notes_on_the_results": {"notes": ["Neither spin has a gap at the Fermi level in HSE06.", "HSE06's state is the lower of two that were found with the d or f orbitals filled differently, by 9 meV per atom.", "The remaining notes are on the crystal's structure and ground state.", "The magnetic order is undecided, since the lowest states are too close to rank with confidence."]}, "run_times": {"this_property": ["HSE06 single point with band energies, 2 runs (18 atoms, 45 k-points, bands at 10 k-points, spin-polarised): 2.8 to 3.2 min each on 32 vCPUs (Intel Xeon).", "PBEsol+U single point, 6 runs (18 atoms, 9 k-points, spin-polarised): 19 to 54 s each on 4 vCPUs (Intel Xeon), summing to 4.0 min.", "PBEsol+U search for the lowest filling of the orbitals (18 atoms, 9 k-points, spin-polarised, light settings): 7.8 min on 16 vCPUs (Intel Xeon).", "PBEsol+U single point, 2 runs (18 atoms, 9 k-points, spin-polarised): 54 s to 6.4 min each on 4 vCPUs (Intel Xeon).", "Together these used 6.0 vCPU-hours."]}}